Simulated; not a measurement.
{"material": "amorphous Ta₅₈Ti₃₅Nb₇ oxide", "family": "optical oxide films and glasses", "design": {"base": "Ta", "second": "Ti", "second_percent": 35, "third": "Nb", "third_percent": 7, "fourth": null, "fourth_percent": 0}, "nominal_atomic_percent": {"Nb": 2.11, "O": 69.92, "Ta": 17.44, "Ti": 10.53}, "method": "One cell of this glass, which learned potentials quenched from the melt and DFT then relaxed. One cell's values scatter about the glass's. Springs kept the hot anions from pairing. So fast a quench leaves more disorder than a real glass has, and the composition may really crystallise or unmix. VASP then calculated the cells in r²SCAN+rVV10 at one k-point, without spin. A cell counts as relaxed if no force is over 0.15 eV/Å. A learned potential proposes how the ions follow a strain or a field, and directions in which it slides are pinned. That can leave one cell's modulus a fifth too high. The moduli are Voigt's averages, an upper bound. Neighbours are counted within 1.32 times the cation's usual distance to its three nearest anions, and their means are over the cations. The mean bond length averages each kind of bond's median. The formation energy is from the elements' crystals and molecules, whose runs had their own cutoff and k-meshes, with no correction. The electrons' responses are plain r²SCAN's. The spectrum is of independent electrons on a finer mesh, with the empty bands raised by HSE06's shift. Tauc's line is fitted where α is 30,000 to 200,000 per cm, and no gap is given where it ends well below the cells' lowest transitions. The index is at 633 nm, from ε∞ in a finite field, with that spectrum's dispersion.", "check_against_measurements": {"summary": "Against measurements on dense films and bulk glasses of oxides and oxynitrides, this method's mean error, and its root-mean-square error in a change, were: density 1% low and 5% (45 cases); Young's modulus 18% low and 21% (29 cases); index 1% high and 3% (34 cases); dielectric constant κ 3% low and 37% (76 cases); Tauc gap 13% low and 23% (31 cases, and 1 with no value). Over amorphous materials of all sorts, they were 1% high and 2% for 50 bond lengths, and 1% high and 13% for 53 coordination numbers. No formation energy or thermal conductivity was compared.", "properties": {"density": {"bar": "met", "least_change_taken_as_resolved": "12%"}, "Young's modulus": {"bar": "missed, with an error in a change of 21% (23% among films), against a bar of 11% and 64% for predicting no change", "least_change_taken_as_resolved": "26%"}, "refractive index": {"bar": "missed, with an error in a change of 4.1% among films, against a bar of 3.5% and 19% for predicting no change", "least_change_taken_as_resolved": "7%"}, "dielectric constant κ": {"bar": "missed, with an error in a change of 37% (45% among films), against a bar of 15% and 90% for predicting no change", "least_change_taken_as_resolved": "57%"}, "Tauc gap": {"bar": "missed, with an error in a change of 23%, against a bar of 9% and 39% for predicting no change", "least_change_taken_as_resolved": "26%"}, "mean bond length": {"bar": "missed, with an error in a change of 2.7% among films, against a bar of 2% and 22% for predicting no change", "least_change_taken_as_resolved": "4%"}, "mean coordination number": {"bar": "missed, with an error in a change of 13% (15% among films), against a bar of 10% and 69% for predicting no change", "least_change_taken_as_resolved": "17%"}}}, "atoms_in_the_cell": {"Nb": 3, "O": 70, "Ta": 17, "Ti": 10}, "density_g_per_cm3": 6.449, "youngs_modulus_gpa": 106.548, "mean_coordination": 5.633, "mean_bond_length_angstrom": 1.961, "formation_energy_ev_per_atom": -3.102, "bulk_modulus_gpa": 81.394, "shear_modulus_gpa": 41.561, "failures": [], "structure_from_the_learned_potential": {"cubic_cell_side_angstrom": 10.876, "positions_angstrom": {"Nb": [[7.634, 5.851, 10.575], [4.89, 10.818, 8.216], [0.994, 7.252, 7.456]], "O": [[10.347, 10.515, 9.083], [8.689, 3.774, 4.958], [7.962, 3.372, 7.472], [4.068, 0.017, 4.567], [3.644, 4.089, 2.279], [3.366, 5.359, 4.785], [0.824, 4.634, 4.44], [4.984, 7.449, 5.35], [7.547, 0.89, 4.918], [2.4, 7.84, 6.119], [6.255, 2.752, 5.793], [9.562, 9.377, 6.458], [4.346, 7.262, 8.023], [8.634, 10.184, 2.628], [1.09, 6.936, 9.469], [5.542, 9.527, 9.27], [0.452, 5.185, 1.025], [6.07, 5.225, 0.614], [5.029, 6.671, 2.631], [9.806, 2.219, 9.596], [5.329, 5.12, 6.728], [6.458, 1.423, 8.681], [0.968, 9.09, 8.02], [3.667, 10.019, 7.097], [5.89, 0.359, 6.559], [8.588, 5.026, 1.413], [2.135, 5.687, 7.299], [6.062, 9.905, 1.236], [7.635, 7.578, 2.388], [9.707, 7.309, 0.349], [1.442, 2.486, 3.104], [10.642, 6.818, 6.022], [4.283, 2.613, 4.16], [9.437, 5.692, 3.581], [0.702, 4.095, 9.187], [3.141, 4.66, 10.611], [1.874, 2.095, 0.101], [9.314, 5.389, 9.562], [10.604, 0.993, 1.113], [7.121, 8.2, 7.772], [2.575, 6.82, 1.335], [6.647, 5.944, 9.012], [8.964, 2.478, 2.817], [4.632, 7.174, 10.621], [5.067, 2.63, 0.228], [10.555, 3.997, 6.948], [3.523, 9.434, 1.165], [9.063, 9.645, 10.837], [2.299, 2.997, 5.816], [10.263, 0.682, 4.982], [5.781, 0.96, 2.979], [3.549, 1.069, 1.935], [9.028, 0.918, 7.238], [7.862, 1.093, 0.284], [1.353, 10.325, 5.737], [7.691, 3.654, 9.981], [0.36, 7.611, 2.61], [8.423, 5.759, 6.596], [6.807, 5.302, 4.313], [5.844, 9.209, 3.606], [1.326, 10.394, 2.573], [3.836, 0.913, 9.44], [7.789, 7.812, 5.05], [6.459, 3.418, 2.484], [3.113, 3.179, 8.348], [9.872, 7.584, 8.332], [1.013, 9.036, 0.252], [3.115, 8.883, 3.546], [7.199, 7.731, 10.68], [0.863, 1.515, 7.569]], "Ta": [[7.696, 9.08, 1.282], [8.079, 4.166, 3.035], [10.573, 8.661, 9.87], [9.483, 3.788, 8.692], [6.282, 7.444, 3.93], [6.955, 4.509, 6.094], [8.958, 0.8, 3.739], [4.513, 10.189, 2.557], [3.376, 2.657, 10.096], [1.525, 1.187, 1.836], [10.143, 5.081, 5.295], [2.617, 3.796, 4.148], [10.76, 10.755, 6.984], [4.317, 5.923, 1.068], [3.847, 6.373, 6.427], [8.553, 7.78, 6.789], [1.933, 8.528, 1.949]], "Ti": [[6.765, 2.216, 10.325], [9.576, 0.684, 10.576], [5.713, 7.613, 9.158], [10.169, 6.352, 1.825], [2.883, 9.58, 5.434], [7.429, 1.532, 6.939], [4.813, 2.627, 2.325], [1.488, 3.169, 7.429], [5.475, 1.207, 4.788], [1.371, 5.325, 10.371]]}}, "structure_relaxed_by_dft": {"cubic_cell_side_angstrom": 10.845, "positions_angstrom": {"Nb": [[7.45, 5.691, 10.492], [4.903, 10.759, 8.165], [0.993, 7.252, 7.45]], "O": [[10.387, 10.558, 9.07], [8.634, 3.776, 4.981], [7.919, 3.373, 7.475], [4.096, 10.839, 4.517], [3.625, 4.074, 2.283], [3.304, 5.408, 4.689], [0.81, 4.578, 4.479], [4.982, 7.429, 5.311], [7.571, 0.913, 4.854], [2.365, 7.817, 6.079], [6.241, 2.746, 5.762], [9.558, 9.393, 6.502], [4.287, 7.258, 7.959], [8.612, 10.139, 2.553], [1.122, 6.96, 9.461], [5.505, 9.486, 9.275], [0.338, 5.213, 1.059], [5.894, 5.014, 0.526], [5.077, 6.648, 2.569], [9.805, 2.238, 9.64], [5.236, 5.062, 6.678], [6.487, 1.359, 8.636], [1.01, 9.094, 8.013], [3.73, 9.92, 7.031], [5.903, 0.356, 6.498], [8.446, 5.091, 1.412], [2.098, 5.655, 7.259], [6.063, 9.838, 1.192], [7.725, 7.543, 2.406], [9.738, 7.443, 0.378], [1.437, 2.478, 3.105], [10.592, 6.833, 6.015], [4.264, 2.581, 4.138], [9.41, 5.673, 3.589], [0.664, 4.152, 9.204], [3.051, 4.584, 10.647], [1.806, 1.967, 0.074], [9.195, 5.398, 9.551], [10.506, 0.953, 1.232], [7.116, 8.153, 7.805], [2.503, 6.761, 1.288], [6.495, 5.855, 8.916], [8.962, 2.523, 2.808], [4.575, 7.085, 10.562], [5.002, 2.527, 0.235], [10.505, 4.015, 6.967], [3.522, 9.368, 1.135], [8.973, 9.647, 10.68], [2.385, 3.02, 5.836], [10.255, 0.666, 4.934], [5.79, 0.958, 2.918], [3.525, 1.027, 1.934], [9.052, 0.98, 7.199], [7.833, 1.105, 0.305], [1.408, 10.345, 5.75], [7.651, 3.589, 9.952], [0.358, 7.6, 2.642], [8.386, 5.759, 6.605], [6.785, 5.318, 4.318], [5.874, 9.181, 3.577], [1.331, 10.334, 2.642], [3.813, 0.935, 9.294], [7.793, 7.811, 5.059], [6.421, 3.416, 2.508], [3.096, 3.254, 8.362], [9.882, 7.559, 8.329], [1.018, 9.098, 0.292], [3.147, 8.808, 3.515], [7.157, 7.587, 10.669], [0.873, 1.594, 7.541]], "Ta": [[7.704, 9.001, 1.22], [8.049, 4.177, 3.042], [10.588, 8.688, 9.836], [9.456, 3.786, 8.703], [6.312, 7.413, 3.912], [6.924, 4.511, 6.111], [8.984, 0.793, 3.654], [4.539, 10.138, 2.513], [3.307, 2.623, 10.083], [1.505, 1.145, 1.859], [10.097, 5.079, 5.313], [2.606, 3.779, 4.128], [10.778, 10.778, 6.982], [4.247, 5.862, 1.087], [3.814, 6.346, 6.355], [8.556, 7.786, 6.795], [1.931, 8.496, 1.957]], "Ti": [[6.701, 2.148, 10.284], [9.554, 0.694, 10.581], [5.632, 7.573, 9.117], [10.05, 6.428, 1.844], [2.907, 9.543, 5.389], [7.433, 1.544, 6.887], [4.811, 2.598, 2.3], [1.51, 3.255, 7.402], [5.5, 1.192, 4.75], [1.329, 5.359, 10.417]]}}, "run_times": ["melt and quench on the learned potential PET-MAD-S 1.6 (with VASP's single points, to correct its pressure), 6 runs (100 to 103 atoms): 5,015 to 8,744 s each on 4 vCPUs (AMD EPYC, Intel Xeon).", "r²SCAN+rVV10 relaxation in VASP, 6 runs (100 to 103 atoms): 326 to 3,262 s each on 16 vCPUs (AMD EPYC, Intel Xeon).", "r²SCAN response to a field in VASP, 4 runs (100 to 103 atoms): 2,190 to 3,337 s each on 16 vCPUs (AMD EPYC).", "r²SCAN response to a field in VASP (again, by damped steps, as the Born charges had missed their sum rule), 2 runs (103 atoms): 3,954 to 5,090 s each on 16 vCPUs (AMD EPYC).", "r²SCAN+rVV10 force constants in VASP, 4 runs (100 to 103 atoms): 687 to 1,165 s each on 16 vCPUs (AMD EPYC, Intel Xeon).", "r²SCAN+rVV10 elastic constants in VASP, with no result, 2 runs: 1,824 to 1,951 s each on 16 vCPUs (AMD EPYC, Intel Xeon).", "HSE06 levels in VASP, 4 runs (100 to 103 atoms): 194 to 401 s each on 16 vCPUs (AMD EPYC, Intel Xeon).", "r²SCAN optical spectrum in VASP, 4 runs (100 to 103 atoms): 783 to 1,024 s each on 16 vCPUs (AMD EPYC, Intel Xeon).", "r²SCAN+rVV10 elastic constants in VASP, 4 runs (100 to 103 atoms): 1,334 to 1,736 s each on 16 vCPUs (AMD EPYC)."]}